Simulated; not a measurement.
{"formula": "FeOF", "space_group": "Pnma", "property": "band gap", "method": {"name": "HSE06, without phonons or spin–orbit coupling", "program": "dft", "known_error": "In our tests on 44 magnetic insulators of 3d metals, HSE06 missed the measured gap, mostly an edge of absorption, by 0.7 eV on average, and was usually too wide."}, "notes": ["HSE06's band edges were sought on its k-mesh, at points where the ground state's bands lie at or near their edges, and where its own levels pointed to a narrower gap. So a place that symmetry doesn't fix is usually taken from those bands, and is only rough.", "Excitations within a partly filled d shell can absorb light far below this gap.", "Coordinates of k are in the reciprocal axes of the conventional cell.", "The remaining notes are on the crystal's structure and ground state.", "r²SCAN+U can choose the wrong magnetic order, or give one to a crystal that really has none."], "caution": "The crystal's structure or ground state is in some doubt; see the notes after the results.", "values": {"band_gap_eV": 3.97, "gap_type": "indirect", "valence_top_at": "Γ", "conduction_bottom_at": "near k = (0, 0.25, 0.5)", "least_direct_gap_eV": 4.01, "least_direct_gap_at": "Γ", "sizes_of_the_largest_moments_within_atomic_spheres_μB": {"Fe": 3.91, "O": 0.11}}, "measured": ["Measured on FeOF (tetragonal, P42/mnm): ordered moment 4.8 μB (for Fe, neutron diffraction)."], "structure": {"cell": {"a": 9.577, "b": 3.037, "c": 4.962}, "sites": [["Fe", "4c", 0.1572, 0.25, 0.0218], ["O", "4c", 0.2714, 0.25, 0.3282], ["F", "4c", 0.4683, 0.25, 0.6928]], "relaxed_in": "r²SCAN+U (U = 2.5 eV on Fe)", "starting_structure": "a calculated one from the Materials Project"}, "ground_state": {"method": "r²SCAN+U", "program": "dft", "energy_above_hull_meV_per_atom": 19, "band_gap_eV": 2.87, "magnetic_order": "antiferromagnetic"}, "notes_on_the_results": {"notes": ["The remaining notes are on the crystal's structure and ground state.", "Another structure of this formula, one from the Materials Project in space group P4_2/m, lies 17 meV per atom below the crystal."]}, "run_times": {"this_property": ["HSE06 single point with band energies (12 atoms, 64 k-points, bands at 2 k-points, spin-polarised): 41 s on 16 vCPUs (AMD EPYC)."]}}